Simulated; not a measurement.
{"subject": "A step of wet etching: the Si–Si bond of SiF₃–SiH₂SiH₃, attacked in water by water, with 3 further water molecules", "context": "The cluster is a free molecule that stands for one site of silicon, with no lattice to hold it. The etchant is met in rinses and every aqueous bath. Clusters and etchants are crossed systematically, so this needn't be a workable etch, and one step's rate isn't a film's etch rate.", "cluster_smiles": "F[Si:1](F)(F)[SiH2:2][SiH3]", "etchant_smiles": "[OH2:3]", "numbered_atoms": "1 is the centre, 2 leaves it, and 3 or an atom like it attacks. Protons on N, O, S and halogens are free to move, so the names are of the starting forms.", "total_charge": 0, "method": {"search": "A learned potential (OrbMol-v2), with a correction for the solvent that we fitted to DFT, searched at random for the complexes, intermediates and saddles, with protons passing directly or by way of the other molecules. It kept only paths on which the named etchant breaks the named bond, though a water may bind the centre too, and which leave the cluster's other bonds whole. So an attack by another of the molecules, on another bond or on a capping group may be faster. Most of that search ran on a quicker network that we taught to copy the potential, which then refined the lowest. All structures are closed shells, so no path by way of radicals, or of the solid's own electrons and holes, was searched.", "structures_and_vibrations": "B3LYP-D4 in PySCF, in a C-PCM continuum of water with SMD's radii (but at least 2 Å for metals), then converged the lowest candidates, followed each saddle downhill to both its ends by relaxations in short steps, and gave the vibrations, by differences of its forces. Its basis is def2-SVP on H to F, and def2-TZVP on heavier atoms without the main groups' f functions, with diffuse functions on N, chalcogens and halogens. Every structure, vibration and energy here is from DFT or beyond. ", "energies": "Final energies are single points by PySCF, in the def2-TZVPD basis with density fitting, in SMD's continuum of water at 25 °C, with SMD18's radii for Br and I and at least 2 Å for each metal. Elements past Kr have def2's scalar-relativistic core potentials, and there is no other relativity, no spin–orbit coupling and no counterpoise correction. The second continuum is C-PCM, with 1.2 times the van der Waals radii (1.32 Å for H, and at least 2.4 Å for metals) and no surface tensions. The values in a vacuum are on the same structures. There most ions with two or more negative charges don't bind their last electrons, which only the basis holds in. CCSD(T) is a composite estimate of its basis limit in a vacuum, with ωB97M-V's solvation energy added: Hartree–Fock in quadruple zeta, MP2's correlation extrapolated from triple and quadruple zeta (both by PySCF), and Psi4's DLPNO-CCSD(T) less its local MP2 in triple zeta, with its normal cut-offs, but for a tight one on pairs and looser ones on triples. The bases are jun-cc-pV(n+d)Z for H, B to F and Al to Cl, cc-pwCVnZ for the d block, and aug-cc-pwCVnZ less its highest diffuse shell for the heavier p block, with core potentials from Cu on. The d block's outer cores and the heavier p block's d shells are correlated, and other cores are frozen. On 14 small reactions of ours, the local approximation was 0.014 eV (0.6% of their mean size) from canonical CCSD(T) on average, and at most 0.04 eV (3%), and bound every complex a little too weakly.", "charges_and_bond_orders": "Charges, Wiberg's bond orders (both in intrinsic atomic orbitals) and frontier levels are ωB97M-V's in SMD. Atoms are numbered by their lines in that point's own structure, and angles are in degrees.", "free_energies": "A free energy adds to each method's energy the zero-point and thermal terms of a rigid rotor and harmonic oscillator, with Grimme's free-rotor entropy for soft modes, at 1 mol/L. Each state is the lowest arrangement that was found for it, with no symmetry number or entropy of conformers, so values are for one bond. Changes of conformer and of hydrogen bonds, the moves of protons away from an intermediate's centre or within the reactants' and products' complexes, and a metal's uptake of water are all taken to be fast.", "barriers_and_rates": "The barrier is the largest rise in free energy along the path, from the separate reactants, their complex, or any intermediate that is reached before that rise's top. B3LYP-D4, with estimated thermal terms, judges which minima off the path are so reached. But where such a minimum seemed deep enough to raise the barrier, and its way in lay within about 30 kJ/mol of that top, ωB97M-V at 25 °C settles it for all methods. Every method's barrier is along the path that is lowest by ωB97M-V, which needn't be its own lowest. Rates are Eyring's, with no tunnelling or recrossing. The continuum is that of pure water at 25 °C at every temperature, which is a rough stand-in for a hot or concentrated bath, and its own entropy is counted in the energy. Bringing molecules together costs a gas's entropy here, so a barrier from the separate reactants probably grows too fast with temperature, by roughly 15 kJ/mol in 100 K, and these rates give no reliable activation energy."}, "known_errors": "These calculations missed their check against measurements, in every method. On 31 measured rates of molecules in water, ωB97M-V's barriers are 13 kJ/mol (17%) off on average, which is over a hundredfold in rate. It orders 49 of 53 clearly different pairs of molecules' rates rightly, but its differences are about as far off as the measured ones are large. Against 19 etch rates of Si, Ge and their compounds, each taken as one site's barrier, it's 27 kJ/mol (30%) off, and orders only 16 of 21 clear pairs rightly, so it doesn't predict selectivities. Its 22 activation energies are 30 kJ/mol (51%) too low on average. No molecule tested an oxidation, fluoride's attack on Si, or any bond of Si or Ge but Si–O, and nothing tested HfO₂, ZrO₂, a low-k film or any III–V compound but AlN. For Si–Si and Si–H bonds, ωB97M-V's barriers are 4 kJ/mol (5%) off on average against five etch rates of silicon, in baths with no oxidant. In our own tests, three new searches in place of the one, with an earlier and less thorough way of following them up, moved 102 barriers by 4 kJ/mol (6%) on average, 13 of them by over 10, and by at most 26. Converging and vibrating the structures again in a triple-zeta basis on every atom moved 21 smaller cases' barriers by 1.2 kJ/mol (1.4%) on average, and by at most 4. The forces leave out the grid's response. Adding it, on a finer grid, moved 34 structures' free energies by 0.3 kJ/mol on average (0.4% of a typical barrier), and by at most 3.", "separate_reactants": {"about": "The zero of every level is the cluster alone at 1 mol/L, and the etchant together with its waters at 13.8 mol/L, which is pure water's 55.3 shared among such clusters, each in the continuum.", "cluster": {"centre": "Si2", "centre's_charge": 1.7, "centre's_neighbours": [{"atoms": "Si2–Si5", "group": "SiH₂(Si), which leaves", "length_ang": 2.327, "bond_order": 0.93, "charge": 0.14}, {"atoms": "Si2–F1", "group": "F", "length_ang": 1.604, "bond_order": 0.64, "charge": -0.58, "hydrogen_bonds_accepted": 0, "angle_from_the_leaving_atom": 113}, {"atoms": "Si2–F3", "group": "F", "length_ang": 1.604, "bond_order": 0.64, "charge": -0.58, "hydrogen_bonds_accepted": 0, "angle_from_the_leaving_atom": 113}, {"atoms": "Si2–F4", "group": "F", "length_ang": 1.604, "bond_order": 0.65, "charge": -0.57, "hydrogen_bonds_accepted": 0, "angle_from_the_leaving_atom": 115}], "highest_filled_eV": -10.475, "lowest_empty_eV": 0.855}, "etchant_with_its_waters": {"molecules": "4 H₂O", "highest_filled_eV": -11.552}}, "mechanism": "associative: the centre takes a new group, and the bond breaks afterwards", "lowest_path_found": [{"point": "the reactants' complex", "molecules": "Si₃H₅F₃ + 4 H₂O", "free_energy_at_25_C_kJ_per_mol": {"ωB97M-V": 19.6, "PBE0-D3(BJ)": 23.1, "r²SCAN-D4": 18.6, "LC-ωPBE-D3(BJ)": 22.4, "CCSD(T)": 24.8, "ωB97M-V in C-PCM": 22.8}, "energy_without_thermal_terms_by_ωB97M-V_kJ_per_mol": -26.3, "centre": "Si2", "centre's_charge": 1.67, "centre's_neighbours": [{"atoms": "Si2–Si5", "group": "SiH₂(Si), which leaves", "length_ang": 2.325, "bond_order": 0.93, "charge": 0.15}, {"atoms": "Si2–F1", "group": "F", "length_ang": 1.606, "bond_order": 0.64, "charge": -0.57, "hydrogen_bonds_accepted": 0, "angle_from_the_leaving_atom": 119}, {"atoms": "Si2–F3", "group": "F", "length_ang": 1.623, "bond_order": 0.61, "charge": -0.59, "hydrogen_bonds_accepted": 0, "angle_from_the_leaving_atom": 108}, {"atoms": "Si2–F4", "group": "F", "length_ang": 1.607, "bond_order": 0.64, "charge": -0.58, "hydrogen_bonds_accepted": 0, "angle_from_the_leaving_atom": 118}]}, {"point": "saddle 1", "what": "Between the two ends of its descents, Si2–O7 forms and H16 moves from O7 to O9.", "unstable_mode_per_cm": "194i", "that_mode_mostly_changes": ["Si2–O7"], "free_energy_at_25_C_kJ_per_mol": {"ωB97M-V": 46.7, "PBE0-D3(BJ)": 51.1, "r²SCAN-D4": 44.9, "LC-ωPBE-D3(BJ)": 49.8, "CCSD(T)": 54.2, "ωB97M-V in C-PCM": 52.6}, "energy_without_thermal_terms_by_ωB97M-V_kJ_per_mol": 4.2, "centre": "Si2", "centre's_charge": 1.68, "centre's_neighbours": [{"atoms": "Si2–Si5", "group": "SiH₂(Si), which leaves", "length_ang": 2.346, "bond_order": 0.9, "charge": 0.11}, {"atoms": "Si2–F1", "group": "F", "length_ang": 1.615, "bond_order": 0.63, "charge": -0.58, "hydrogen_bonds_accepted": 0, "angle_from_the_leaving_atom": 102}, {"atoms": "Si2–F3", "group": "F", "length_ang": 1.617, "bond_order": 0.63, "charge": -0.57, "hydrogen_bonds_accepted": 0, "angle_from_the_leaving_atom": 103}, {"atoms": "Si2–F4", "group": "F", "length_ang": 1.622, "bond_order": 0.61, "charge": -0.57, "hydrogen_bonds_accepted": 0, "angle_from_the_leaving_atom": 101}, {"atoms": "Si2–O7", "group": "OH₂", "length_ang": 2.283, "bond_order": 0.24, "charge": -0.74, "hydrogen_bonds_accepted": 0, "angle_from_the_leaving_atom": 177}], "other_imaginary_modes_counted_as_real_per_cm": ["4i"]}, {"point": "intermediate 1", "what": "an adduct", "molecules": "Si₃H₆OF₃⁻ + H₃O⁺ + 2 H₂O", "free_energy_at_25_C_kJ_per_mol": {"ωB97M-V": 8.9, "PBE0-D3(BJ)": 5.8, "r²SCAN-D4": 1.4, "LC-ωPBE-D3(BJ)": 4.8, "CCSD(T)": 22.0, "ωB97M-V in C-PCM": 23.4}, "energy_without_thermal_terms_by_ωB97M-V_kJ_per_mol": -44.4, "centre": "Si2", "centre's_charge": 1.67, "centre's_neighbours": [{"atoms": "Si2–Si5", "group": "SiH₂(Si), which leaves", "length_ang": 2.345, "bond_order": 0.88, "charge": 0.09}, {"atoms": "Si2–F1", "group": "F", "length_ang": 1.645, "bond_order": 0.59, "charge": -0.6, "hydrogen_bonds_accepted": 0, "angle_from_the_leaving_atom": 123}, {"atoms": "Si2–F3", "group": "F", "length_ang": 1.719, "bond_order": 0.49, "charge": -0.65, "hydrogen_bonds_accepted": 0, "angle_from_the_leaving_atom": 92}, {"atoms": "Si2–F4", "group": "F", "length_ang": 1.742, "bond_order": 0.45, "charge": -0.63, "hydrogen_bonds_accepted": 1, "angle_from_the_leaving_atom": 90}, {"atoms": "Si2–O10", "group": "OH", "length_ang": 1.695, "bond_order": 0.66, "charge": -0.85, "hydrogen_bonds_accepted": 1, "angle_from_the_leaving_atom": 122}]}, {"point": "saddle 2", "what": "Between the two ends of its descents, Si2–Si5 breaks, H18 moves from O8 to O9, H19 moves from O7 to O8 and H21 moves from O9 to Si5.", "unstable_mode_per_cm": "147i", "that_mode_mostly_changes": ["Si2–Si5", "Si5–H21"], "free_energy_at_25_C_kJ_per_mol": {"ωB97M-V": 86.1, "PBE0-D3(BJ)": 83.6, "r²SCAN-D4": 74.8, "LC-ωPBE-D3(BJ)": 100.8, "CCSD(T)": 101.1, "ωB97M-V in C-PCM": 101.6}, "energy_without_thermal_terms_by_ωB97M-V_kJ_per_mol": 44.4, "centre": "Si2", "centre's_charge": 2.06, "centre's_neighbours": [{"atoms": "Si2–Si5", "group": "SiH₂(Si), which leaves", "length_ang": 3.256, "bond_order": 0.18, "charge": -0.35}, {"atoms": "Si2–F1", "group": "F", "length_ang": 1.591, "bond_order": 0.65, "charge": -0.56, "hydrogen_bonds_accepted": 0, "angle_from_the_leaving_atom": 73}, {"atoms": "Si2–F3", "group": "F", "length_ang": 1.604, "bond_order": 0.63, "charge": -0.58, "hydrogen_bonds_accepted": 0, "angle_from_the_leaving_atom": 174}, {"atoms": "Si2–F4", "group": "F", "length_ang": 1.592, "bond_order": 0.65, "charge": -0.56, "hydrogen_bonds_accepted": 0, "angle_from_the_leaving_atom": 83}, {"atoms": "Si2–O9", "group": "OH", "length_ang": 1.62, "bond_order": 0.78, "charge": -0.87, "hydrogen_bonds_accepted": 1, "angle_from_the_leaving_atom": 79}], "other_changing_bonds": [{"atoms": "Si5–H21", "length_ang": 2.668, "bond_order": 0.05}, {"atoms": "O7–H19", "length_ang": 1.051, "bond_order": 0.6}, {"atoms": "O8–H19", "length_ang": 1.464, "bond_order": 0.23}]}, {"point": "the products' complex", "molecules": "SiH₃O₂F₃ + Si₂H₆ + 2 H₂O", "free_energy_at_25_C_kJ_per_mol": {"ωB97M-V": -90.0, "PBE0-D3(BJ)": -71.3, "r²SCAN-D4": -89.9, "LC-ωPBE-D3(BJ)": -85.0, "CCSD(T)": -81.0, "ωB97M-V in C-PCM": -78.4}, "energy_without_thermal_terms_by_ωB97M-V_kJ_per_mol": -134.3, "centre": "Si2", "centre's_charge": 2.03, "centre's_neighbours": [{"atoms": "Si2–Si5", "group": "SiH₃(Si), which leaves", "length_ang": 4.26, "bond_order": 0, "charge": 0.38}, {"atoms": "Si2–F1", "group": "F", "length_ang": 1.688, "bond_order": 0.52, "charge": -0.65, "hydrogen_bonds_accepted": 0}, {"atoms": "Si2–F3", "group": "F", "length_ang": 1.676, "bond_order": 0.52, "charge": -0.65, "hydrogen_bonds_accepted": 0}, {"atoms": "Si2–F4", "group": "F", "length_ang": 1.634, "bond_order": 0.6, "charge": -0.6, "hydrogen_bonds_accepted": 0}, {"atoms": "Si2–O8", "group": "OH", "length_ang": 1.654, "bond_order": 0.74, "charge": -0.92, "hydrogen_bonds_accepted": 0}, {"atoms": "Si2–O9", "group": "OH₂", "length_ang": 1.73, "bond_order": 0.55, "charge": -0.72, "hydrogen_bonds_accepted": 0}], "imaginary_modes_counted_as_real_per_cm": ["76i"]}], "barrier": {"at_25_C_kJ_per_mol": {"ωB97M-V": 86.1, "PBE0-D3(BJ)": 83.6, "r²SCAN-D4": 74.8, "LC-ωPBE-D3(BJ)": 100.8, "CCSD(T)": 101.1, "ωB97M-V in C-PCM": 101.6}, "range_over_the_methods_kJ_per_mol": 26.8, "that_range_as_percent_of_ωB97M-V's_barrier": 31, "by_ωB97M-V_it_runs": "from the separate reactants to saddle 2", "its_parts_by_ωB97M-V_kJ_per_mol": {"energy_in_a_vacuum": 118.7, "the_continuum": -74.3, "zero_point_energy": -0.5, "thermal_enthalpy": -0.7, "minus_T_times_entropy": 43.0}, "the_same_rise_by_the_structures'_B3LYP-D4_kJ_per_mol": 104.0}, "rates": [{"celsius": 25, "barrier_by_ωB97M-V_kJ_per_mol": 86.1, "log10_of_the_rate_per_second_in_pure_water": {"ωB97M-V": -2.3, "PBE0-D3(BJ)": -1.9, "r²SCAN-D4": -0.3, "LC-ωPBE-D3(BJ)": -4.9, "CCSD(T)": -4.9, "ωB97M-V in C-PCM": -5.0}}, {"celsius": 80, "barrier_by_ωB97M-V_kJ_per_mol": 94.9, "log10_of_the_rate_per_second_in_pure_water": {"ωB97M-V": -1.2, "PBE0-D3(BJ)": -0.8, "r²SCAN-D4": 0.5, "LC-ωPBE-D3(BJ)": -3.3, "CCSD(T)": -3.4, "ωB97M-V in C-PCM": -3.5}}, {"celsius": 160, "barrier_by_ωB97M-V_kJ_per_mol": 107.9, "log10_of_the_rate_per_second_in_pure_water": {"ωB97M-V": -0.1, "PBE0-D3(BJ)": 0.2, "r²SCAN-D4": 1.3, "LC-ωPBE-D3(BJ)": -1.8, "CCSD(T)": -1.9, "ωB97M-V in C-PCM": -1.9}}], "other_minima": [{"point": "intermediate 2", "what": "an adduct", "molecules": "Si₃H₇OF₃ + 3 H₂O", "free_energy_at_25_C_kJ_per_mol": {"ωB97M-V": 12.8, "PBE0-D3(BJ)": 10.9, "r²SCAN-D4": 5.2, "LC-ωPBE-D3(BJ)": 8.8, "CCSD(T)": 23.8, "ωB97M-V in C-PCM": 21.5}, "energy_without_thermal_terms_by_ωB97M-V_kJ_per_mol": -39.3, "centre": "Si2", "centre's_charge": 1.68, "centre's_neighbours": [{"atoms": "Si2–Si5", "group": "SiH₂(Si), which leaves", "length_ang": 2.337, "bond_order": 0.89, "charge": 0.1}, {"atoms": "Si2–F1", "group": "F", "length_ang": 1.704, "bond_order": 0.5, "charge": -0.65, "hydrogen_bonds_accepted": 0, "angle_from_the_leaving_atom": 93}, {"atoms": "Si2–F3", "group": "F", "length_ang": 1.705, "bond_order": 0.49, "charge": -0.65, "hydrogen_bonds_accepted": 0, "angle_from_the_leaving_atom": 92}, {"atoms": "Si2–F4", "group": "F", "length_ang": 1.641, "bond_order": 0.61, "charge": -0.59, "hydrogen_bonds_accepted": 0, "angle_from_the_leaving_atom": 126}, {"atoms": "Si2–O10", "group": "OH₂", "length_ang": 1.743, "bond_order": 0.55, "charge": -0.73, "hydrogen_bonds_accepted": 0, "angle_from_the_leaving_atom": 120}]}], "net_reaction": {"about": "That bond's reaction with the neutral reagent, between separate molecules in the continuum with no explicit water, each at 1 mol/L but for water, which is pure. Against eight measured equilibria, ωB97M-V's net reactions are 28 kJ/mol (109%) too favourable for the four in which HF replaces a borate's OH, and 6 (47%) off on average for the rest.", "smiles": "F[Si](F)(F)[SiH2][SiH3] + O >> O[Si](F)(F)F + [SiH3][SiH3]", "free_energy_at_25_C_kJ_per_mol": {"ωB97M-V": -117.0, "PBE0-D3(BJ)": -99.9, "r²SCAN-D4": -115.4, "LC-ωPBE-D3(BJ)": -103.7, "CCSD(T)": -117.1, "ωB97M-V in C-PCM": -121.8}, "energy_without_thermal_terms_by_ωB97M-V_kJ_per_mol": -97.8}, "other_saddles_or_held_points": {"about": "These are the structures' own B3LYP-D4 energies, with no thermal terms, above the reactants' complex. None is on the paths above.", "list": [{"between": ["the reactants' complex", "intermediate 2"], "is_a_saddle": true, "energy_kJ_per_mol": 2.8, "changing_bonds_ang": ["Si–O 2.25"]}, {"between": ["the reactants' complex", "an adduct"], "is_a_saddle": true, "energy_kJ_per_mol": 25.6, "changing_bonds_ang": ["Si–O 2.06", "Si–O 2.56"]}, {"between": ["the products' complex", "an intermediate with the bond broken and a new group on the centre"], "is_a_saddle": true, "energy_kJ_per_mol": 72.0, "changing_bonds_ang": ["Si–H 1.98", "O–H 1.13", "O–H 1.50", "O–H 1.04"]}, {"between": ["the products' complex", "intermediate 2"], "is_a_saddle": true, "energy_kJ_per_mol": 100.1, "changing_bonds_ang": ["Si–Si 3.28", "Si–H 2.67", "O–H 1.51", "O–H 1.03"]}, {"between": ["the products' complex", "an adduct"], "is_a_saddle": true, "energy_kJ_per_mol": 107.7, "changing_bonds_ang": ["Si–Si 3.23", "Si–H 2.15", "O–H 1.06"]}]}, "starts_in_the_search": 7623, "series": ["SiF₃ bound to a larger piece of Si or SiGe, in which what changes is the group that leaves", "SiF₃–SiH₂SiH₃ with each etchant"], "structures_ang": {"the separate cluster": ["F 1.133 -1.491 1.855", "Si 0.389 -1.768 0.461", "F -1.086 -2.248 0.869", "F 1.097 -3.078 -0.134", "Si 0.393 0.081 -0.953", "Si -0.690 1.845 0.158", "H -0.310 -0.342 -2.189", "H 1.820 0.372 -1.241", "H 0.030 2.136 1.423", "H -2.086 1.442 0.460", "H -0.690 3.050 -0.709"], "the reactants' complex": ["F 0.751 -1.932 -0.180", "Si 0.897 -0.981 -1.466", "F 1.881 -1.872 -2.400", "F -0.466 -1.062 -2.312", "Si 1.878 1.110 -1.194", "Si 0.614 2.700 -2.370", "O 0.079 0.483 2.576", "O -2.302 -1.995 0.739", "O -0.841 0.257 0.052", "O -0.920 -2.013 3.125", "H 1.961 1.404 0.256", "H 3.252 1.026 -1.755", "H 0.537 2.304 -3.800", "H -0.759 2.775 -1.810", "H 1.259 4.034 -2.267", "H -0.190 -0.430 2.851", "H 1.048 0.473 2.567", "H -3.240 -1.780 0.854", "H -1.885 -1.163 0.410", "H -1.335 1.042 -0.229", "H -0.503 0.453 0.968", "H -1.445 -2.101 2.291", "H -0.270 -2.731 3.093"], "saddle 1": ["F 0.047 0.603 -2.738", "Si 0.159 0.042 -1.228", "F 1.348 -1.027 -0.991", "F -0.097 1.105 -0.030", "Si -1.770 -1.282 -1.058", "Si -3.679 0.079 -1.149", "O 1.971 1.425 -1.350", "O -0.541 -0.120 2.649", "O 3.128 1.371 1.062", "O 2.054 -0.910 2.116", "H -1.744 -2.021 0.234", "H -1.792 -2.276 -2.166", "H -3.662 1.042 -0.017", "H -4.925 -0.728 -1.066", "H -3.698 0.848 -2.422", "H 2.475 1.421 -0.488", "H 2.610 1.155 -2.028", "H -0.704 0.500 1.920", "H -1.178 -0.837 2.503", "H 4.094 1.289 1.080", "H 2.786 0.535 1.473", "H 2.002 -1.533 1.375", "H 1.114 -0.681 2.317"], "intermediate 1": ["F 2.035 3.193 0.847", "Si 1.394 1.680 0.755", "F 2.831 1.020 1.431", "F -0.036 2.361 0.030", "Si 0.078 0.749 2.459", "Si -0.816 -1.281 1.682", "O -0.232 -2.661 -1.988", "O -0.067 -0.102 -2.303", "O -2.051 1.205 -1.352", "O 1.690 0.874 -0.706", "H -1.066 1.626 2.835", "H 0.854 0.464 3.698", "H 0.253 -2.135 1.095", "H -1.472 -2.056 2.771", "H -1.830 -1.034 0.622", "H 0.167 -2.952 -1.151", "H 0.250 -3.144 -2.679", "H 0.661 0.268 -1.684", "H -0.126 -1.111 -2.164", "H -2.614 0.660 -0.778", "H -0.939 0.335 -1.980", "H -1.464 1.701 -0.740", "H 2.499 0.339 -0.700"], "saddle 2": ["F -0.005 -2.720 0.878", "Si 0.786 -1.339 0.905", "F 1.814 -1.564 2.116", "F 1.771 -1.242 -0.342", "Si -1.507 -1.081 -1.392", "Si -3.496 -1.489 -0.195", "O 2.704 1.958 -0.294", "O 1.620 2.205 1.961", "O 0.003 -0.009 1.395", "O 0.912 1.306 -1.936", "H -1.326 -2.428 -2.061", "H -2.090 -0.300 -2.556", "H -4.664 -2.068 -0.934", "H -3.268 -2.420 0.954", "H -4.022 -0.231 0.425", "H 3.363 1.241 -0.265", "H 1.946 1.672 -0.961", "H 0.979 1.461 1.968", "H 2.292 2.059 0.668", "H 2.223 2.039 2.703", "H -0.672 0.278 0.746", "H 0.287 0.608 -1.616", "H 0.350 2.064 -2.168"], "the products' complex": ["F -0.775 0.827 -2.726", "Si -0.495 -0.807 -2.408", "F -0.076 -2.377 -1.997", "F 0.117 -1.009 -3.909", "Si -1.567 0.104 1.613", "Si 0.286 0.790 2.882", "O 1.143 2.120 -0.549", "O -2.093 -1.129 -2.124", "O 0.604 -0.284 -1.178", "O 1.925 -1.847 0.331", "H -2.798 0.207 2.443", "H -1.412 -1.306 1.176", "H 0.211 2.250 3.154", "H 1.562 0.505 2.179", "H 0.301 0.072 4.185", "H -1.738 0.967 0.418", "H 0.344 2.597 -0.269", "H -2.682 -0.370 -2.236", "H 1.489 2.632 -1.298", "H 0.796 0.704 -0.959", "H 1.130 -0.932 -0.573", "H 2.410 -1.319 0.986", "H 1.318 -2.395 0.856"], "intermediate 2": ["F 0.959 0.212 2.674", "Si 1.588 1.023 1.314", "F 2.253 1.674 -0.115", "F 3.009 1.265 2.098", "Si -0.216 2.505 1.234", "Si -1.798 1.467 -0.162", "O -0.995 -2.257 -1.642", "O -0.130 -2.374 0.978", "O 1.320 -0.805 -2.039", "O 1.491 -0.499 0.469", "H 0.149 3.821 0.642", "H -0.835 2.746 2.566", "H -3.032 2.281 -0.329", "H -2.185 0.147 0.403", "H -1.209 1.235 -1.508", "H 0.469 -1.306 -2.043", "H -1.132 -3.078 -2.141", "H -0.549 -2.418 0.084", "H -0.842 -2.115 1.585", "H -1.813 -1.748 -1.764", "H 1.140 0.015 -2.526", "H 0.853 -1.252 0.792", "H 1.506 -0.539 -0.568"]}, "run_times": ["search by a learned potential (OrbMol-v2) plus a model of solvation, 3 runs (11 to 23 atoms): 16 to 1,267 s each on 16 vCPUs (AMD EPYC).", "convergence of saddles, with the descents to their ends, by B3LYP-D4 in C-PCM water, in PySCF, 13 runs (23 atoms): 43 to 935 s each on 8 vCPUs (AMD EPYC, Intel Xeon).", "relaxation of the lowest candidates by B3LYP-D4 in C-PCM water, in PySCF, 6 runs (23 atoms): 116 to 450 s each on 8 vCPUs (AMD EPYC, Intel Xeon).", "vibrations by B3LYP-D4 in C-PCM water, in PySCF, 7 runs (23 atoms): 425 to 883 s each on 16 vCPUs (AMD EPYC, Intel Xeon).", "def2-TZVPD single points in PySCF, in four functionals in SMD water, and in ωB97M-V also in C-PCM and a vacuum, 15 runs (3 to 23 atoms): 18 to 1,004 s each on 4 vCPUs (AMD EPYC, Intel Xeon).", "relaxation of the lowest candidates by B3LYP-D4 in C-PCM water, in PySCF, 5 runs (3 to 12 atoms): 16 to 133 s each on 4 vCPUs (AMD EPYC, Intel Xeon).", "vibrations by B3LYP-D4 in C-PCM water, in PySCF, 5 runs (3 to 12 atoms): 7 to 250 s each on 4 vCPUs (AMD EPYC, Intel Xeon).", "search by a learned potential (OrbMol-v2) plus a model of solvation, 3 runs (3 to 8 atoms): 10 to 93 s each on 4 vCPUs (AMD EPYC)."]}